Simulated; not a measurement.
{"formula": "Sc4Co3Pt", "space_group": "Pmmm", "property": "magnetic moments under pressure", "method": {"name": "r²SCAN, from cells of slightly less and more volume with the shape and atoms relaxed, at 0 K", "program": "dft", "known_error": "In our tests of r²SCAN on three strongly magnetic metals, the net moment's fall with pressure was within 12% of the measured one in two of them, but three times too small in YFe₂, and in 29 crystals whose d ln m/d ln V was 1 or more, another meta-GGA found no magnetic order in half, and typically differed by a factor of two in the rest."}, "notes": ["The values leave out spin–orbit coupling.", "The remaining notes are on the crystal's structure and ground state.", "r²SCAN puts the magnetic metals Cr, Fe and Co too low in energy beside many of their compounds, so one that has been made can seem unstable, most of all where that element is among its competing phases.", "r²SCAN can give a metal moments that are too large, or that the real one lacks, and can choose the wrong order."], "values": {"log_moment_slope_with_log_volume": 1.71, "hydrostatic_bulk_modulus_GPa": 113}, "structure": {"cell": {"a": 3.203, "b": 4.5, "c": 8.968}, "sites": [["Sc", "1a", 0, 0, 0], ["Sc", "1c", 0, 0, 0.5], ["Sc", "2r", 0, 0.5, 0.2403], ["Co", "1f", 0.5, 0.5, 0], ["Co", "2s", 0.5, 0, 0.251], ["Pt", "1h", 0.5, 0.5, 0.5]], "relaxed_in": "r²SCAN", "starting_structure": "a calculated one from the Alexandria database"}, "ground_state": {"method": "r²SCAN", "program": "dft", "energy_above_hull_meV_per_atom": 9, "magnetic_order": "ferromagnetic"}, "notes_on_the_results": {"notes": ["With 2% less and more volume (steps of 0.02 in ln V), and the shape and atoms relaxed, in the same magnetic order, the pressure changes by +2.36 and −2.16 GPa, which is a bulk modulus of 113 GPa. Each 1% of volume changes a by 0.33%, b by 0.32% and c by 0.35%.", "The integral of the spin density's size, which is 0.87 μB per atom, changes by −3.43% when squeezed and by +3.39% when stretched, so d ln m/d ln V is 1.71. The net moment changes by +0.018 and −0.019 μB per formula unit.", "The remaining notes are on the crystal's structure and ground state.", "The crystal lies 9 meV per atom above another structure of this formula, one built by analogy with a form of Sc₄Ni₃Pt, in space group R-3m."]}, "run_times": {"this_property": ["r²SCAN relaxation in a fixed cell, 8 runs (8 atoms, 640 k-points, spin-polarised): from 17 s (1 step) to 30 s (3 steps) on 16 vCPUs (AMD EPYC), summing to 3.0 min."]}}